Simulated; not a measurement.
{"material": "amorphous La₂Si₂O₇ on monolayer WSe₂", "family": "amorphous insulators on monolayer channels", "design": {"channel": "WSe2", "host": "Si", "guest": "La", "share": 0.5, "nitrogen": 0}, "what": "one periodic stack of amorphous La₂Si₂O₇ and monolayer WSe₂, with two interfaces", "formula": "La22W12H8O81Se24Si22", "method": "A stack is periodic, with one perfect trigonal prismatic sheet of 12 formula units between the two faces of a film of the insulator. The film was melted and quenched alone by the learned potential PET-MAD, with every mass set to 25 u, and four hydrogens on each face, which extra anions balance (two H₂O in an oxide). Restraints kept it within 21 Å, the anions apart, and each hydrogen on an anion near its face. That potential, with D3's dispersion, laid the sheet on the film and set the stack's height. Then r²SCAN+rVV10 relaxed its atoms for up to about eight steps at Γ, and r²SCAN at one other k-point lined up the sheet and the film's middle by the potentials at their atoms. The insulator's edges are medians over 6 cells of the glass alone, which PET-MAD quenched and r²SCAN relaxed. They are from PBE0 with 1/ε∞ of exact exchange, in one snapshot of PET-MAD's zero-point and 300 K vibrations. The sheet is cut from the 2H crystal, as r²SCAN+rVV10 relaxes that. Its edges are the free sheet's in HSE06, each moved as spin–orbit coupling moves r²SCAN's. The code is our DFT code, but for the crystal, the spin–orbit shifts and the glass's ε∞, which are VASP's.", "check_against_measurements": {"summary": "This method failed its check, against 20 barriers for holes by photoemission on MoS₂ and WS₂ of one or more layers. A change of insulator was 1.31 eV off (root mean square), where 0.5 was allowed and predicting no change gives 1.28. The values were 1.0 eV off, and the worst, one each of TiO₂ and ZnO, 2.5 eV. Three changes of channel on silica were 0.95 eV off, against 0.57. Six conduction edges by internal photoemission were from 0.4 eV too low to 1.4 eV too high. These figures are from before hydrogen was tethered to the anions in the melt. The channel's gap, which the barrier for electrons subtracts, is unchecked, as are the density, the permittivity and the bonds.", "properties": {}}, "caveats": ["The barriers rest on the dipoles of the film's faces, which the potential and the assumed amount of hydrogen set, and the standard errors leave that out. The potential feels no long-range field, and nothing keeps a film unpolarised. So a stack's barriers are for the film's middle, between faces whose own can differ by 2 eV. An insulator that is grown on a sheet may meet it quite differently, and its screening of the sheet's gap isn't included.", "A stack has a gap if r²SCAN gives it over 0.3 eV at its one k-point. The others are averaged in, and the mean is unsound if they are the majority.", "By our own rule, a cell is partly crystallised if its cations' strongest Bragg peak is over half a perfect crystal's. Glassy ones have 0.15 to 0.4 of it, and some lie between.", "The hybrid's gaps of these glasses can miss those of real films by about 2 eV either way. Silica's is 9.9 eV against a measured 8.9 (Afanas'ev and Stesmans, 2000).", "The quick quench leaves defects in some films, such as molecules of water, or silicon with under four anions."], "against_photoemission": "This very pair wasn't compared. In the check's SiO₂ on multilayer WSe₂, the insulator's conduction edge over the channel's valence edge is 0.41 eV below one group's measured value. This design may miss by another amount.", "this_stack": {"electron_barrier_ev": 2.269, "hole_barrier_ev": 2.721, "r2scan_gap_at_one_k_point_ev": 2.215}, "mean_of_all_stacks": {"electron_barrier_ev": 2.345, "hole_barrier_ev": 2.643, "percent_with_a_gap": 100.0}, "partly_crystallised": false, "strongest_bragg_peak_of_the_cations": 0.221, "closest_pair_across_without_hydrogen": {"atoms": "Se–O", "angstrom": 3.02}, "hydrogens_on_no_anion": 0, "oxygens_with_two_or_more_hydrogens": 0, "silicons_with_under_four_anions": 0, "quench_ps": 15.0, "structure_from_learned_potential": {"lattice_angstrom": [[11.424, 0.0, 0.0], [-5.712, 9.894, 0.0], [0.0, 0.0, 25.758]], "sites_fractional": [["W", 0.156, 0.6509, 0.0606], ["Se", 0.8223, 0.318, 0.9964], ["Se", 0.8222, 0.3182, 0.1255], ["W", 0.3226, 0.9851, 0.061], ["Se", 0.9888, 0.6511, 0.9963], ["Se", 0.989, 0.6512, 0.1247], ["W", 0.1562, 0.1512, 0.0615], ["Se", 0.8225, 0.8178, 0.9974], ["Se", 0.8226, 0.8181, 0.1261], ["W", 0.3213, 0.4836, 0.0613], ["Se", 0.9897, 0.1505, 0.9975], ["Se", 0.9887, 0.1514, 0.1257], ["W", 0.4867, 0.8157, 0.061], ["Se", 0.1557, 0.4839, 0.9963], ["Se", 0.1549, 0.4844, 0.1257], ["W", 0.4884, 0.3174, 0.0613], ["Se", 0.1556, 0.9848, 0.9964], ["Se", 0.1558, 0.9844, 0.1259], ["W", 0.6553, 0.6512, 0.0616], ["Se", 0.3221, 0.3172, 0.9965], ["Se", 0.3221, 0.3176, 0.1261], ["W", 0.8222, 0.9839, 0.0617], ["Se", 0.488, 0.6497, 0.9968], ["Se", 0.488, 0.6508, 0.1262], ["W", 0.6553, 0.152, 0.0613], ["Se", 0.3221, 0.8179, 0.9961], ["Se", 0.3218, 0.8178, 0.1254], ["W", 0.8221, 0.4843, 0.0609], ["Se", 0.4898, 0.1517, 0.9971], ["Se", 0.4887, 0.1513, 0.1259], ["W", 0.9893, 0.8184, 0.0612], ["Se", 0.6552, 0.4844, 0.9967], ["Se", 0.6559, 0.4846, 0.1255], ["W", 0.9892, 0.3183, 0.0611], ["Se", 0.6537, 0.983, 0.9979], ["Se", 0.6535, 0.9832, 0.1247], ["O", 0.7351, 0.8129, 0.5046], ["O", 0.6793, 0.7936, 0.8859], ["La", 0.3717, 0.7466, 0.2742], ["O", 0.967, 0.2291, 0.6327], ["O", 0.6797, 0.7054, 0.7947], ["O", 0.0354, 0.9799, 0.5976], ["O", 0.36, 0.4038, 0.5733], ["O", 0.7927, 0.4797, 0.5798], ["O", 0.9247, 0.7325, 0.5501], ["O", 0.6139, 0.0859, 0.7316], ["Si", 0.5845, 0.7596, 0.4815], ["Si", 0.7369, 0.1378, 0.8522], ["La", 0.6802, 0.92, 0.3745], ["O", 0.6256, 0.0794, 0.334], ["Si", 0.4778, 0.0963, 0.7443], ["O", 0.6405, 0.9923, 0.8285], ["Si", 0.6244, 0.4225, 0.4511], ["La", 0.2888, 0.1369, 0.381], ["Si", 0.6768, 0.3892, 0.7161], ["Si", 0.1199, 0.7239, 0.8151], ["O", 0.7736, 0.1031, 0.2266], ["La", 0.499, 0.7708, 0.8119], ["La", 0.5187, 0.5517, 0.3523], ["O", 0.0471, 0.3206, 0.4596], ["O", 0.8272, 0.4315, 0.3347], ["O", 0.5769, 0.949, 0.5591], ["O", 0.3594, 0.5336, 0.8039], ["O", 0.8536, 0.2643, 0.8199], ["La", 0.1285, 0.434, 0.808], ["O", 0.5035, 0.0025, 0.245], ["Si", 0.7947, 0.6231, 0.5863], ["La", 0.8837, 0.8263, 0.7369], ["La", 0.8507, 0.0357, 0.5833], ["La", 0.1432, 0.0762, 0.8613], ["O", 0.404, 0.1113, 0.3139], ["O", 0.6171, 0.4685, 0.299], ["O", 0.4089, 0.0543, 0.4283], ["O", 0.4353, 0.0143, 0.6265], ["Si", 0.9224, 0.1661, 0.4572], ["Si", 0.0091, 0.8292, 0.6022], ["O", 0.8687, 0.7222, 0.6381], ["Si", 0.72, 0.4173, 0.29], ["O", 0.6686, 0.1986, 0.5813], ["O", 0.8115, 0.8079, 0.3679], ["Si", 0.6316, 0.9582, 0.7091], ["La", 0.2776, 0.0828, 0.6447], ["O", 0.1063, 0.26, 0.8723], ["La", 0.2317, 0.7408, 0.7033], ["O", 0.0517, 0.2272, 0.7531], ["La", 0.8566, 0.2182, 0.3029], ["La", 0.9043, 0.4223, 0.4214], ["O", 0.5362, 0.4209, 0.504], ["O", 0.7971, 0.6405, 0.8724], ["O", 0.2506, 0.2014, 0.7878], ["O", 0.5791, 0.8901, 0.4562], ["O", 0.0419, 0.6551, 0.4003], ["O", 0.8119, 0.1705, 0.4156], ["O", 0.161, 0.8531, 0.8565], ["O", 0.9491, 0.0443, 0.4444], ["O", 0.457, 0.6765, 0.5204], ["La", 0.9129, 0.8187, 0.4497], ["La", 0.7981, 0.4487, 0.8485], ["O", 0.0457, 0.3811, 0.3469], ["O", 0.3604, 0.1323, 0.8889], ["La", 0.4576, 0.4233, 0.7706], ["O", 0.152, 0.7044, 0.2428], ["Si", 0.7748, 0.7552, 0.8474], ["O", 0.0347, 0.5761, 0.8425], ["Si", 0.6806, 0.3358, 0.6045], ["O", 0.5503, 0.3443, 0.8347], ["O", 0.3014, 0.5324, 0.3116], ["La", 0.3231, 0.7555, 0.5576], ["La", 0.6057, 0.095, 0.4823], ["Si", 0.2026, 0.7033, 0.4002], ["O", 0.6516, 0.2608, 0.2689], ["O", 0.2572, 0.7735, 0.3445], ["O", 0.6468, 0.5102, 0.7117], ["O", 0.7687, 0.9598, 0.7236], ["O", 0.1878, 0.5176, 0.546], ["O", 0.7848, 0.4051, 0.7583], ["O", 0.0913, 0.476, 0.7165], ["O", 0.2709, 0.3712, 0.3868], ["O", 0.4925, 0.8236, 0.7229], ["O", 0.5457, 0.658, 0.4313], ["O", 0.7603, 0.5657, 0.4404], ["Si", 0.2908, 0.9464, 0.4666], ["Si", 0.2036, 0.4526, 0.36], ["O", 0.1586, 0.9569, 0.4555], ["O", 0.9152, 0.8219, 0.2753], ["O", 0.8408, 0.1393, 0.5131], ["O", 0.6687, 0.0182, 0.6482], ["Si", 0.494, 0.1892, 0.8544], ["O", 0.0445, 0.7437, 0.7653], ["O", 0.834, 0.5171, 0.245], ["La", 0.2864, 0.4599, 0.4841], ["O", 0.2612, 0.7293, 0.7976], ["O", 0.2937, 0.6599, 0.638], ["O", 0.8917, 0.0348, 0.3182], ["O", 0.0729, 0.9517, 0.351], ["O", 0.337, 0.9935, 0.7174], ["O", 0.9161, 0.8891, 0.829], ["Si", 0.5356, 0.1124, 0.294], ["O", 0.2233, 0.5704, 0.4066], ["O", 0.5085, 0.3636, 0.4069], ["O", 0.4533, 0.0844, 0.8058], ["Si", 0.5111, 0.4366, 0.5645], ["O", 0.7295, 0.3443, 0.6639], ["O", 0.6391, 0.5853, 0.583], ["O", 0.2654, 0.7907, 0.4533], ["O", 0.2684, 0.2796, 0.6914], ["La", 0.1905, 0.4283, 0.6283], ["O", 0.0887, 0.0267, 0.7137], ["Si", 0.9264, 0.9134, 0.325], ["O", 0.8243, 0.1231, 0.9004], ["O", 0.14, 0.8301, 0.6248], ["O", 0.6377, 0.1985, 0.8765], ["Si", 0.1583, 0.1816, 0.7355], ["O", 0.5469, 0.7644, 0.3166], ["O", 0.5227, 0.2517, 0.7248], ["O", 0.5327, 0.3243, 0.5992], ["O", 0.6867, 0.3227, 0.4633], ["La", 0.8891, 0.2645, 0.7136], ["La", 0.0127, 0.7087, 0.3075], ["Si", 0.5746, 0.0404, 0.6051], ["O", 0.3529, 0.9723, 0.524], ["H", 0.5952, 0.0275, 0.2313], ["H", 0.7987, 0.0345, 0.2228], ["H", 0.7962, 0.5449, 0.2174], ["H", 0.1112, 0.6845, 0.2087], ["H", 0.7799, 0.0331, 0.9148], ["H", 0.2525, 0.8931, 0.8694], ["H", 0.6694, 0.7595, 0.9209], ["H", 0.0167, 0.2257, 0.8874]]}, "structure_after_r2scan": {"lattice_angstrom": [[11.424, 0.0, 0.0], [-5.712, 9.894, 0.0], [0.0, 0.0, 25.758]], "sites_fractional": [["W", 0.1516, 0.6417, 0.0642], ["Se", 0.8178, 0.308, 0.9994], ["Se", 0.8176, 0.3089, 0.1295], ["W", 0.3188, 0.9761, 0.0642], ["Se", 0.985, 0.6422, 0.9993], ["Se", 0.9851, 0.6419, 0.1288], ["W", 0.1517, 0.1419, 0.0649], ["Se", 0.8195, 0.8095, 0.0001], ["Se", 0.8182, 0.8079, 0.1298], ["W", 0.3172, 0.4738, 0.0644], ["Se", 0.9848, 0.1411, 0.0005], ["Se", 0.9848, 0.142, 0.1297], ["W", 0.4835, 0.8072, 0.0643], ["Se", 0.1507, 0.4744, 0.9994], ["Se", 0.151, 0.4749, 0.1293], ["W", 0.4843, 0.308, 0.0642], ["Se", 0.1514, 0.9757, 0.9995], ["Se", 0.1521, 0.9751, 0.1296], ["W", 0.652, 0.642, 0.0644], ["Se", 0.3175, 0.3076, 0.9993], ["Se", 0.3183, 0.3084, 0.1296], ["W", 0.8175, 0.9746, 0.065], ["Se", 0.4839, 0.6407, 0.9996], ["Se", 0.4843, 0.641, 0.1292], ["W", 0.6511, 0.1422, 0.0647], ["Se", 0.3178, 0.8087, 0.9992], ["Se", 0.3185, 0.809, 0.1291], ["W", 0.8184, 0.4749, 0.0641], ["Se", 0.4855, 0.1422, 0.9994], ["Se", 0.4844, 0.1427, 0.1293], ["W", 0.9851, 0.8088, 0.0646], ["Se", 0.6513, 0.4748, 0.9993], ["Se", 0.6516, 0.475, 0.129], ["W", 0.9839, 0.3083, 0.0646], ["Se", 0.6498, 0.9741, 0.0004], ["Se", 0.6492, 0.9734, 0.1291], ["O", 0.7333, 0.8368, 0.5141], ["O", 0.6783, 0.7881, 0.8858], ["La", 0.3931, 0.7882, 0.2854], ["O", 0.9629, 0.2288, 0.6322], ["O", 0.6755, 0.704, 0.7922], ["O", 0.0281, 0.9736, 0.5954], ["O", 0.3574, 0.4003, 0.5741], ["O", 0.7913, 0.4752, 0.5776], ["O", 0.9215, 0.7275, 0.5489], ["O", 0.608, 0.0737, 0.7222], ["Si", 0.5978, 0.7789, 0.4776], ["Si", 0.7372, 0.1259, 0.8522], ["La", 0.7189, 0.9329, 0.371], ["O", 0.6312, 0.0766, 0.3323], ["Si", 0.4729, 0.0847, 0.7385], ["O", 0.6491, 0.9869, 0.8224], ["Si", 0.6284, 0.4306, 0.4524], ["La", 0.3046, 0.1633, 0.3828], ["Si", 0.6732, 0.3757, 0.7138], ["Si", 0.1127, 0.7129, 0.816], ["O", 0.7859, 0.1301, 0.2261], ["La", 0.4942, 0.7652, 0.8081], ["La", 0.5218, 0.5667, 0.3513], ["O", 0.0501, 0.3201, 0.4583], ["O", 0.8327, 0.4596, 0.3399], ["O", 0.5443, 0.9469, 0.5481], ["O", 0.3571, 0.5252, 0.8019], ["O", 0.8585, 0.2584, 0.8241], ["La", 0.1246, 0.4227, 0.8084], ["O", 0.512, 0.0299, 0.2431], ["Si", 0.791, 0.6174, 0.585], ["La", 0.8779, 0.8203, 0.7344], ["La", 0.8494, 0.0345, 0.5781], ["La", 0.1403, 0.0642, 0.8569], ["O", 0.4261, 0.1317, 0.3202], ["O", 0.6203, 0.485, 0.2965], ["O", 0.3973, 0.0836, 0.4468], ["O", 0.4434, 0.027, 0.6272], ["Si", 0.9182, 0.1719, 0.4528], ["Si", 0.0029, 0.8236, 0.6015], ["O", 0.8623, 0.7164, 0.6369], ["Si", 0.7287, 0.4387, 0.293], ["O", 0.6723, 0.1949, 0.5768], ["O", 0.8703, 0.8344, 0.3587], ["Si", 0.6245, 0.9447, 0.7007], ["La", 0.2734, 0.0736, 0.6369], ["O", 0.103, 0.2466, 0.8733], ["La", 0.218, 0.7308, 0.7032], ["O", 0.0488, 0.2169, 0.7535], ["La", 0.8695, 0.2393, 0.3046], ["La", 0.9103, 0.4431, 0.4249], ["O", 0.5292, 0.4211, 0.5023], ["O", 0.7851, 0.6273, 0.8685], ["O", 0.2503, 0.1916, 0.7848], ["O", 0.5868, 0.8999, 0.4469], ["O", 0.0447, 0.6785, 0.406], ["O", 0.8178, 0.1896, 0.41], ["O", 0.149, 0.8381, 0.8585], ["O", 0.9256, 0.0402, 0.4361], ["O", 0.453, 0.6781, 0.5052], ["La", 0.8974, 0.8135, 0.4505], ["La", 0.7912, 0.436, 0.8449], ["O", 0.0532, 0.4096, 0.3502], ["O", 0.3557, 0.1065, 0.8852], ["La", 0.4547, 0.4133, 0.7683], ["O", 0.1655, 0.698, 0.2509], ["Si", 0.7692, 0.7477, 0.8451], ["O", 0.0289, 0.5638, 0.8427], ["Si", 0.6802, 0.3292, 0.6013], ["O", 0.5425, 0.327, 0.8329], ["O", 0.311, 0.5683, 0.3183], ["La", 0.3107, 0.7511, 0.5554], ["La", 0.606, 0.0983, 0.4727], ["Si", 0.2059, 0.7295, 0.4076], ["O", 0.67, 0.281, 0.2743], ["O", 0.2657, 0.8048, 0.3532], ["O", 0.6495, 0.5012, 0.7121], ["O", 0.767, 0.9564, 0.7149], ["O", 0.1835, 0.5164, 0.5464], ["O", 0.7778, 0.3821, 0.7561], ["O", 0.0894, 0.466, 0.7161], ["O", 0.281, 0.4018, 0.3902], ["O", 0.4892, 0.8108, 0.7187], ["O", 0.6283, 0.7103, 0.4261], ["O", 0.7723, 0.57, 0.4487], ["Si", 0.268, 0.9638, 0.4779], ["Si", 0.2104, 0.4831, 0.365], ["O", 0.1377, 0.9643, 0.4555], ["O", 0.9635, 0.8582, 0.2663], ["O", 0.8348, 0.142, 0.5081], ["O", 0.6518, 0.9893, 0.6375], ["Si", 0.4905, 0.1714, 0.8509], ["O", 0.0358, 0.7319, 0.7665], ["O", 0.8453, 0.5371, 0.2482], ["La", 0.2788, 0.4522, 0.4873], ["O", 0.2553, 0.7216, 0.7979], ["O", 0.2852, 0.6594, 0.636], ["O", 0.9138, 0.0578, 0.3096], ["O", 0.1221, 0.0164, 0.3376], ["O", 0.3284, 0.9824, 0.7143], ["O", 0.9116, 0.8814, 0.828], ["Si", 0.5519, 0.1304, 0.2958], ["O", 0.2241, 0.5939, 0.4135], ["O", 0.5241, 0.3897, 0.4047], ["O", 0.4586, 0.0728, 0.8007], ["Si", 0.5074, 0.4311, 0.5639], ["O", 0.7267, 0.3351, 0.6608], ["O", 0.6351, 0.5794, 0.582], ["O", 0.2674, 0.8183, 0.4606], ["O", 0.2622, 0.2729, 0.689], ["La", 0.1854, 0.4253, 0.6312], ["O", 0.0813, 0.0169, 0.7123], ["Si", 0.9698, 0.9517, 0.3151], ["O", 0.8106, 0.0955, 0.902], ["O", 0.1289, 0.8209, 0.6274], ["O", 0.634, 0.1831, 0.875], ["Si", 0.155, 0.1723, 0.7332], ["O", 0.5698, 0.7757, 0.3147], ["O", 0.5176, 0.2415, 0.7213], ["O", 0.5316, 0.3173, 0.5956], ["O", 0.6849, 0.326, 0.4619], ["La", 0.8824, 0.2478, 0.7128], ["La", 0.023, 0.7258, 0.3101], ["Si", 0.5679, 0.0368, 0.5984], ["O", 0.292, 0.9676, 0.5391], ["H", 0.6015, 0.0541, 0.228], ["H", 0.8043, 0.0563, 0.2251], ["H", 0.8112, 0.5708, 0.2213], ["H", 0.1225, 0.6536, 0.219], ["H", 0.7743, 0.9988, 0.9049], ["H", 0.2411, 0.8851, 0.8713], ["H", 0.6539, 0.735, 0.9173], ["H", 0.0116, 0.2104, 0.8871]]}, "definitions": "The barrier for holes is the channel's valence edge less the insulator's, and that for electrons is the insulator's conduction edge less the channel's. By our own rule, the glass's valence edge passes over one filled level for every 20 anions, which in oxides usually puts it 0.2 to 0.7 eV under the highest, and with nitrogen can put it further. Its conduction edge passes over up to as many empty levels that are spread over fewer than ten atoms.", "run_times": ["r²SCAN and HSE06 on the channel in our DFT code, 2 runs (3 to 12 atoms): 24 to 45 s each on 16 vCPUs (AMD EPYC, Intel Xeon).", "melt, quench and vibrations of the glass with PET-MAD, 6 runs (99 atoms): 2,179 to 2,580 s each on 4 vCPUs (AMD EPYC).", "r²SCAN relaxation of the glass in our DFT code, 6 runs (99 atoms): 121 to 336 s each on 16 vCPUs (AMD EPYC, Intel Xeon).", "levels of the glass in our DFT code, once with HSE06 and twice with dielectric-dependent PBE0, 6 runs (99 atoms): 197 to 767 s each on 16 vCPUs (AMD EPYC, Intel Xeon).", "melt and quench of the film with PET-MAD, 16 runs (133 atoms): 1,903 to 3,085 s each on 4 vCPUs (AMD EPYC).", "relaxation of the sheet on the film with PET-MAD and D3, 16 runs (169 atoms): 377 to 664 s each on 4 vCPUs (AMD EPYC).", "r²SCAN+rVV10 relaxation of the stack in our DFT code, 16 runs (169 atoms): 89 to 166 s each on 16 vCPUs (AMD EPYC, Intel Xeon)."]}